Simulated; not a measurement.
{"formula": "BaGaF5", "space_group": "P2_12_12_1", "property": "point defect", "of": {"defect": "F vacancy", "site": ["F", "4a", 0.1189, 0.648, 0.1701]}, "method": {"name": "r²SCAN supercell at one k-point, searched from several starting structures in PBEsol, corrected for its size, and set against HSE06's band edges", "program": "VASP 6.6.1, with our DFT code for the band edges and the permittivity, and pydefect 0.10.1 for the correction", "known_error": "Seven anion vacancies' levels were 0.6 eV from measured ones on average; formation energies were 0.5 eV off for Schottky and Frenkel pairs, nearly all in halides, and a like calculation of neutral oxygen vacancies was 0.8 eV off."}, "notes": ["Charges from +1 to −1 were calculated, in a supercell of 112 atoms whose images lie 11.4 Å apart. There, at one mean-value k-point, away from Γ, VASP relaxed seven defect structures with PBEsol, and then, with r²SCAN, the best at each charge that the defect held. A relaxation stops, often at its first step in the second functional, once it is predicted to gain under 4 meV more in the first or 8 meV in the second, and that gain is counted. One that runs out of steps may have up to 50 meV left. The size correction (after Kumagai and Oba) uses a static permittivity of 8.8 to 9.1 by axis. Of three sites it is on the one that is lowest at a charge of +1, by 0.15 and 0.81 eV in PBEsol. Its other charges were started only there, and on another site its levels may differ. Of the five sites that F has, only three were calculated.", "The remaining notes are on the crystal's structure and ground state.", "The gap of a halide in r²SCAN is typically 25 to 35% too narrow, by our tests."], "caution": "Some of these results are doubtful; see the notes after them.", "values": {"host_band_gap_eV": 8.54, "stable_charges": [1, -1], "further_charges_may_be_stable": true, "transition_levels": [{"charges": "+1/-1", "above_valence_band_eV": 6.52, "below_conduction_band_eV": 2.02}], "formation_energy_with_fermi_level_at_valence_band_top_eV": {"+1": -4.73, "0": 1.87, "-1": 8.31}, "formation_energy_with_fermi_level_in_mid_gap_eV": -0.46, "growth_for_these_energies": {"favours_the_defect": "most", "chemical_potentials_from_elements_at_0_K_eV": {"F": -4.05}, "in_equilibrium_with": ["elemental Ga", "solid BaF₂ from the Materials Project"]}, "opposite_growth": {"chemical_potentials_from_elements_at_0_K_eV": {"F": -1.09}, "in_equilibrium_with": ["F₂ gas at 1000 K and 1 bar"], "adds_to_formation_energy_eV": 2.96}, "capture_of_a_carrier": {"charge_before": -1, "captures": "hole", "zero_phonon_line_eV": 6.44, "relaxation_energy_eV": 2.38, "mean_phonon_energy_meV": 41, "huang_rhys_factor": 58.5, "classical_barrier_to_nonradiative_capture_eV": 1.73, "emission_peak_if_radiative_eV": 4.06, "emission_width_at_300_K_eV": 0.91}}, "structure": {"cell": {"a": 4.93, "b": 5.679, "c": 13.933}, "sites": [["Ba", "4a", 0.2243, 0.1561, 0.1586], ["Ga", "4a", 0.1802, 0.1428, 0.4152], ["F", "4a", 0.0158, 0.8619, 0.002], ["F", "4a", 0.0356, 0.8945, 0.4846], ["F", "4a", 0.1189, 0.648, 0.1701], ["F", "4a", 0.1612, 0.0731, 0.8295], ["F", "4a", 0.1905, 0.6018, 0.8447]], "relaxed_in": "r²SCAN", "starting_structure": "a measured one from the Crystallography Open Database"}, "ground_state": {"method": "r²SCAN", "program": "our DFT code", "energy_above_hull_meV_per_atom": 0, "magnetic_order": "none"}, "notes_on_the_results": {"notes": ["Aligned by the mean electrostatic potential, HSE06's valence-band top lies 1.07 eV below r²SCAN's, and its conduction-band bottom 0.39 eV above r²SCAN's, whose gap is 7.08 eV with the supercell's settings. Unless it is said below, a deep level stays put while those edges move, so its depth changes by that edge's shift.", "The level (+1/−1) takes more than one electron at once, but there the charge 0 lies 0.08 eV higher, so near that a negative U isn't shown.", "At a charge of +1, its nearest Ga (at first 1.89 Å away) moves about 0.15 Å outwards. At a charge of −1, its nearest Ga (at first 1.89 Å away) moves about 0.55 Å inwards.", "At a charge of −1 the defect can capture a hole from the valence-band top, which frees 6.44 eV. The atoms then move, by 4.3 amu^½ Å in mass-weighted distance, and give 2.38 eV to phonons, so the emission peaks at 4.06 eV. Of that relaxation, 0.53 eV is the correction for the cell's size, mostly for the ions' polarisation beyond it. The motion and its forces are only those within the cell. By the forces that set off that motion, the phonons' mean energy is 41 meV, and so the Huang–Rhys factor is 58. That makes the band 0.73 eV wide at half its height in the cold, and 0.91 eV at 300 K. The two states' parabolas cross 1.7 eV up, which is the classical barrier to capture without light. Any error in HSE06's gap passes into these energies. This capture is at the level (0/−1), 6.44 eV above the valence-band top and 2.09 eV below the conduction-band bottom. That isn't among the levels above, since the state at a charge of 0 misses being stable by 0.08 eV where it comes nearest. In that state, with one unpaired electron and 54% of the atoms' spin on one Ga, its nearest Ga (at first 1.89 Å away) moves about 0.2 Å inwards. Stiff modes rule the phonons' mean energy, so the Huang–Rhys factor is a lower bound. The hole is taken from its band's edge, though by this method it first traps itself in this crystal, by 1.90 eV, which would lower the zero-phonon line by as much. In our tests in GaN, this method's emission peaks were 0.15 to 0.9 eV too low.", "F₂ is taken as no richer than at 1000 K and 1 bar, and all else is at 0 K. With the Fermi level less than 4.73 eV above the valence-band top, or less than 0.23 eV below the conduction-band bottom, its energy is below zero, so it would form until it had pushed the Fermi level back.", "HSE06 often makes so wide a gap too narrow, by a few tenths of an eV or, in the widest, by over 2 eV, so levels may lie further from one edge or both than is given, and one just inside the true gap may be missed. The edges' error also passes into the formation energies of charged states, and of those with a shallow or localised carrier.", "The remaining notes are on the crystal's structure and ground state.", "Learned potentials relaxed some other structures of this formula and put them higher, and DFT didn't calculate them, so one may still be lower."]}, "run_times": {"this_property": ["Our DFT code, r²SCAN single point (28 atoms, 24 k-points): 24 s on 4 vCPUs (AMD EPYC).", "Our DFT code, HSE06 single point with band energies (28 atoms, 18 k-points, bands at 1 k-point): 2.1 min on 16 vCPUs (AMD EPYC).", "Our DFT code, r²SCAN single point with band energies (28 atoms, 64 k-points, bands at 4 k-points): 36 s on 4 vCPUs (AMD EPYC).", "Our DFT code, r²SCAN DFPT Γ-point phonons, permittivity and Born charges with their ground state (28 atoms, 24 k-points, further k-points of its own for the field's response): 1.9 min on 16 vCPUs (AMD EPYC).", "pydefect, finite-size charge corrections, 7 runs: 2 to 3 s each on 4 vCPUs (AMD EPYC), summing to 20 s.", "Its runs, timed or not, include those on the perfect crystal, and any on an element, but not those behind its hull of competing phases."]}}